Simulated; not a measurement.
{"formula": "Ca5AgO6", "space_group": "C2/m", "property": "infrared spectrum", "method": {"name": "r²SCAN, from the harmonic vibrations at Γ and the Born charges, with those charges from Berry phases, and with the electronic permittivity in HSE06", "program": "dft", "known_error": "In our tests of r²SCAN on 200 measured infrared and Raman lines of 41 crystals, half of the frequencies were within 1.6% and nine in ten within 7%, soft ones worst, but no intensity was compared with a measurement; none of those tests was on a magnet."}, "notes": ["In our tests HSE06's electronic permittivity was 5% below the measured one in MnO, and 7 to 25% below PBEsol+U's in four oxides.", "By symmetry, the optical modes are 7Ag + 8Bg, seen in Raman spectra alone; and 7Au + 11Bu, seen in infrared spectra alone.", "Only a few kinds of bond are examined in naming a mode's motion, so it may also stretch others.", "The lines are at their harmonic, transverse frequencies. Stability away from Γ wasn't calculated. Intensities are areas, averaged over directions and for a mole of the formula as it's written. A relative one has the largest as 100, and is null where symmetry forbids the line. Brackets give the direction of the field that is absorbed. Only the main shares of the kinetic energy are given.", "The remaining notes are on the crystal's structure and ground state.", "r²SCAN can choose the wrong magnetic order, or give one to a crystal that really has none."], "caution": "The crystal's structure or ground state is in some doubt; see the notes after the results.", "values": {"infrared_active_lines": 18, "strongest_line_cm-1": 326, "its_intensity_km_per_mol": 1820, "total_intensity_km_per_mol": 8340, "highest_polar_longitudinal_frequency_cm-1": 538, "lines": [{"frequency_cm-1": 118, "symmetry": "Bu (⊥ b)", "relative_intensity": 0, "raman_active": false, "kinetic_energy": "Ag 71%, Ca 22%"}, {"frequency_cm-1": 134, "symmetry": "Bu (⊥ b)", "relative_intensity": 0, "raman_active": false, "kinetic_energy": "Ag 66%, Ca 28%"}, {"frequency_cm-1": 142, "symmetry": "Au (∥ b)", "relative_intensity": 0, "raman_active": false, "kinetic_energy": "Ag 66%, Ca 30%"}, {"frequency_cm-1": 159, "symmetry": "Bg", "relative_intensity": null, "raman_active": true, "kinetic_energy": "Ca 82%, O 18%"}, {"frequency_cm-1": 161, "symmetry": "Bu (⊥ b)", "relative_intensity": 0, "raman_active": false, "kinetic_energy": "Ca 99%"}, {"frequency_cm-1": 208, "symmetry": "Au (∥ b)", "relative_intensity": 0, "raman_active": false, "kinetic_energy": "Ca 93%"}, {"frequency_cm-1": 211, "symmetry": "Bg", "relative_intensity": null, "raman_active": true, "kinetic_energy": "Ca 83%, O 17%"}, {"frequency_cm-1": 217, "symmetry": "Bg", "relative_intensity": null, "raman_active": true, "kinetic_energy": "O 59%, Ca 41%"}, {"frequency_cm-1": 225, "symmetry": "Bu (⊥ b)", "relative_intensity": 45, "raman_active": false, "kinetic_energy": "Ca 75%, O 24%"}, {"frequency_cm-1": 236, "symmetry": "Bg", "relative_intensity": null, "raman_active": true, "kinetic_energy": "Ca 96%"}, {"frequency_cm-1": 255, "symmetry": "Ag", "relative_intensity": null, "raman_active": true, "kinetic_energy": "Ca 89%"}, {"frequency_cm-1": 257, "symmetry": "Bu (⊥ b)", "relative_intensity": 40, "raman_active": false, "kinetic_energy": "Ca 68%, O 29%"}, {"frequency_cm-1": 278, "symmetry": "Au (∥ b)", "relative_intensity": 20, "raman_active": false, "kinetic_energy": "Ca 94%"}, {"frequency_cm-1": 278, "symmetry": "Bu (⊥ b)", "relative_intensity": 50, "raman_active": false, "kinetic_energy": "Ca 56%, O 43%"}, {"frequency_cm-1": 285, "symmetry": "Ag", "relative_intensity": null, "raman_active": true, "kinetic_energy": "O 90%", "motion": "stretches Ca–O"}, {"frequency_cm-1": 292, "symmetry": "Au (∥ b)", "relative_intensity": 36, "raman_active": false, "kinetic_energy": "O 91%", "motion": "stretches Ca–O"}, {"frequency_cm-1": 299, "symmetry": "Bu (⊥ b)", "relative_intensity": 75, "raman_active": false, "kinetic_energy": "O 72%, Ca 25%"}, {"frequency_cm-1": 303, "symmetry": "Bg", "relative_intensity": null, "raman_active": true, "kinetic_energy": "Ca 70%, O 30%"}, {"frequency_cm-1": 308, "symmetry": "Ag", "relative_intensity": null, "raman_active": true, "kinetic_energy": "Ca 74%, O 26%"}, {"frequency_cm-1": 311, "symmetry": "Bg", "relative_intensity": null, "raman_active": true, "kinetic_energy": "O 84%, Ca 16%"}, {"frequency_cm-1": 326, "symmetry": "Au (∥ b)", "relative_intensity": 100, "raman_active": false, "kinetic_energy": "O 78%, Ca 22%", "motion": "stretches Ca–O"}, {"frequency_cm-1": 331, "symmetry": "Ag", "relative_intensity": null, "raman_active": true, "kinetic_energy": "O 74%, Ca 26%"}, {"frequency_cm-1": 344, "symmetry": "Bu (⊥ b)", "relative_intensity": 48, "raman_active": false, "kinetic_energy": "O 71%, Ca 29%", "motion": "stretches Ca–O"}, {"frequency_cm-1": 358, "symmetry": "Bu (⊥ b)", "relative_intensity": 10, "raman_active": false, "kinetic_energy": "O 60%, Ca 39%"}, {"frequency_cm-1": 358, "symmetry": "Bg", "relative_intensity": null, "raman_active": true, "kinetic_energy": "O 98%", "motion": "stretches Ca–O"}, {"frequency_cm-1": 371, "symmetry": "Bg", "relative_intensity": null, "raman_active": true, "kinetic_energy": "O 91%", "motion": "stretches Ca–O"}, {"frequency_cm-1": 375, "symmetry": "Bu (⊥ b)", "relative_intensity": 14, "raman_active": false, "kinetic_energy": "O 71%, Ca 28%", "motion": "stretches Ca–O"}, {"frequency_cm-1": 381, "symmetry": "Bu (⊥ b)", "relative_intensity": 10, "raman_active": false, "kinetic_energy": "O 69%, Ca 30%", "motion": "stretches Ca–O"}, {"frequency_cm-1": 392, "symmetry": "Ag", "relative_intensity": null, "raman_active": true, "kinetic_energy": "O 100%"}, {"frequency_cm-1": 396, "symmetry": "Au (∥ b)", "relative_intensity": 7, "raman_active": false, "kinetic_energy": "O 96%", "motion": "stretches Ca–O"}, {"frequency_cm-1": 429, "symmetry": "Ag", "relative_intensity": null, "raman_active": true, "kinetic_energy": "O 98%", "motion": "stretches Ca–O"}, {"frequency_cm-1": 439, "symmetry": "Au (∥ b)", "relative_intensity": 0, "raman_active": false, "kinetic_energy": "O 99%", "motion": "stretches Ca–O"}, {"frequency_cm-1": 479, "symmetry": "Ag", "relative_intensity": null, "raman_active": true, "kinetic_energy": "O 100%", "motion": "stretches Ca–O"}]}, "structure": {"cell": {"a": 5.944, "b": 9.978, "c": 5.945, "beta": 112.01}, "sites": [["Ag", "2a", 0, 0, 0], ["Ca", "2d", 0, 0.5, 0.5], ["Ca", "4g", 0, 0.3359, 0], ["Ca", "4h", 0, 0.1619, 0.5], ["O", "4i", 0.2662, 0, 0.7306], ["O", "8j", 0.2445, 0.1669, 0.2465]], "relaxed_in": "r²SCAN", "starting_structure": "a calculated one from the Alexandria database"}, "ground_state": {"method": "r²SCAN", "program": "dft", "energy_above_hull_meV_per_atom": 40, "magnetic_order": "antiferromagnetic"}, "notes_on_the_results": {"notes": ["The Born charges, as means over directions and each element's atoms, are 1.60 for Ag, 2.45 for Ca and −2.31 for O. A line's dipole needn't follow from the mean Born charges, since their principal values run from 1.35 to 3.13 for Ca.", "The remaining notes are on the crystal's structure and ground state.", "Without a U, the gap in r²SCAN of a compound with moments on an open d shell can be several times too narrow."]}, "run_times": {"this_property": ["r²SCAN finite-difference Γ-point phonons with their ground state (24 atoms, 147 k-points, spin-polarised): 9.0 min on 16 vCPUs (AMD EPYC).", "r²SCAN single point with Berry-phase polarisation, 23 runs (24 atoms, 196 k-points, spin-polarised): 13 s to 3.8 min each on 16 vCPUs, summing to 36 min.", "HSE06 single point (24 atoms, 32 k-points, spin-polarised): 59 s on 16 vCPUs (Intel Xeon).", "HSE06 DFPT permittivity and Born charges with their ground state (24 atoms, 32 k-points, further k-points of its own for the field's response, spin-polarised): 19 min on 32 vCPUs (Intel Xeon).", "Together these used 22 vCPU-hours."]}}